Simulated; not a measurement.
{"formula": "NaAlAs2O7", "space_group": "P2_1/c", "property": "Bader charges", "method": {"name": "r²SCAN, with Bader's analysis of the density", "program": "our DFT code", "known_error": "In our tests on over 100 crystals, our DFT code's and VASP's mean charges of an element differed by 0.01 e in the median, and by about 0.3 e at most, in perchlorates, where our DFT code's match a calculation with all the electrons."}, "notes": ["Sites are numbered by element in the order of the structure's list, and are given only where an element's atoms differ by 0.05 e or more.", "A Bader charge is not an oxidation state: in a salt it's usually smaller, and in an alloy it also counts how the atoms share the space.", "Our own script averages the atoms' charges, and gives any maximum of the density on a bond between two like atoms of a non-metal or metalloid to those atoms.", "The remaining notes are on the crystal's structure and ground state.", "The gap in r²SCAN is typically 20 to 30% too narrow, by our tests."], "values": {"mean_charges_e": {"Na": 0.9, "Al": 2.62, "As": 2.87, "O": -1.32}, "charges_of_unlike_sites_e": {"O1": -1.34, "O2": -1.34, "O3": -1.34, "O4": -1.24, "O5": -1.33, "O6": -1.34, "O7": -1.32}, "mean_basin_volumes_Å3": {"Na": 8.5, "Al": 3.2, "As": 7.3, "O": 14.6}}, "structure": {"cell": {"a": 6.932, "b": 8.127, "c": 9.558, "beta": 107.58}, "sites": [["Na", "4e", 0.1922, 0.1389, 0.0306], ["Al", "4e", 0.2798, 0.726, 0.9939], ["As", "4e", 0.0568, 0.5358, 0.2024], ["As", "4e", 0.4847, 0.0885, 0.7078], ["O", "4e", 0.073, 0.6831, 0.0844], ["O", "4e", 0.0986, 0.6051, 0.3744], ["O", "4e", 0.1655, 0.5593, 0.8529], ["O", "4e", 0.2319, 0.1254, 0.7128], ["O", "4e", 0.3751, 0.5912, 0.6168], ["O", "4e", 0.4668, 0.5962, 0.1331], ["O", "4e", 0.4797, 0.7448, 0.8962]], "relaxed_in": "r²SCAN", "starting_structure": "a measured one from the Crystallography Open Database"}, "ground_state": {"method": "r²SCAN", "program": "our DFT code", "energy_above_hull_meV_per_atom": 0, "magnetic_order": "none"}, "run_times": {"this_property": ["Our DFT code, r²SCAN single point with Bader charges (44 atoms, 72 k-points): 26 s on 16 vCPUs (AMD EPYC)."]}}